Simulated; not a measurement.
{"formula": "CaWO4", "space_group": "I4_1/a", "property": "point defect", "of": {"defect": "Ca on W's site"}, "method": {"name": "HSE06 supercell at one k-point, with the atoms held where r²SCAN left them after a search in PBEsol, and corrected for its size", "program": "VASP 6.6.1, with our DFT code for the band gap and the permittivities, and pydefect 0.10.1 for the correction", "known_error": "This sort of defect wasn't checked systematically, but donors' levels deeper than 0.1 eV were 0.3 eV from measured ones on average, and anion vacancies' 0.5 eV."}, "notes": ["Charges from +4 to −4 were calculated, in a supercell of 60 atoms whose images lie 10.0 Å apart. There, at one mean-value k-point, away from Γ, VASP relaxed 31 defect structures with PBEsol, and then, with r²SCAN, the best at each charge that the defect held. A relaxation stops, often at its first step in the second functional, once it is predicted to gain under 4 meV more in the first or 8 meV in the second, and that gain is counted. One that runs out of steps may have up to 50 meV left. The size correction (after Kumagai and Oba) uses a static permittivity of 9.3 to 10.9 by axis.", "In such a compound of W, HSE06's gap may be too wide as well as too narrow, and the levels' depths err with it.", "The remaining notes are on the crystal's structure and ground state.", "In a wide-gap oxide of Ti, V, Nb, Ta, Mo or W, the gap in r²SCAN is typically 0 to 15% below the measured edge of absorption, by our tests."], "caution": "Some of these results are doubtful; see the notes after them.", "structure": {"origin_choice": 2, "cell": {"a": 5.243, "c": 11.342}, "sites": [["Ca", "4a", 0, 0.25, 0.125], ["W", "4b", 0, 0.25, 0.625], ["O", "16f", 0.1533, 0.0086, 0.711]], "relaxed_in": "r²SCAN", "starting_structure": "a measured one from the Crystallography Open Database"}, "values": {"host_band_gap_eV": 5.69, "stable_charges": [4, 2, 1, 0, -1, -2, -4], "transition_levels": [{"charges": "+4/+2", "above_valence_band_eV": 1.14, "below_conduction_band_eV": 4.54}, {"charges": "+2/+1", "above_valence_band_eV": 1.19, "below_conduction_band_eV": 4.49}, {"charges": "+1/0", "above_valence_band_eV": 1.71, "below_conduction_band_eV": 3.98}, {"charges": "0/-1", "above_valence_band_eV": 2.2, "below_conduction_band_eV": 3.49}, {"charges": "-1/-2", "above_valence_band_eV": 2.59, "below_conduction_band_eV": 3.1}, {"charges": "-2/-4", "above_valence_band_eV": 2.86, "below_conduction_band_eV": 2.83}]}, "ground_state": {"method": "r²SCAN", "program": "our DFT code", "energy_above_hull_meV_per_atom": 0, "magnetic_order": "none"}, "notes_on_the_results": {"notes": ["VASP then ran HSE06 on nine of the defect's structures and on the perfect cell, with the atoms held. Those are the states that were stable in r²SCAN or might become so, and the hybrid hasn't tested any other charge. The valence-band top is the perfect cell's highest level, moved by r²SCAN's step from its k-point to the true top, and the gap of 5.7 eV is HSE06's by our DFT code. These values leave out spin–orbit coupling, which narrows the ground state's gap by 0.04 eV.", "As the Fermi level rises through the gap, the defect's charge goes from +4 to +2, then +1, then 0, then −1, then −2, then −4. (+4/+2) lies 1.14 eV above the valence-band top and 4.54 eV below the conduction-band bottom. It takes more than one electron at once (negative U), and there the charge +3 lies 0.36 eV higher. (+2/+1) lies 1.19 eV above the valence-band top and 4.49 eV below the conduction-band bottom. (+1/0) lies 1.71 eV above the valence-band top and 3.98 eV below the conduction-band bottom. (0/−1) lies 2.20 eV above the valence-band top and 3.49 eV below the conduction-band bottom. (−1/−2) lies 2.59 eV above the valence-band top and 3.10 eV below the conduction-band bottom. (−2/−4) lies 2.86 eV above the valence-band top and 2.83 eV below the conduction-band bottom. It takes more than one electron at once (negative U), and there the charge −3 lies 0.15 eV higher.", "Counting from the valence-band top, the study from r²SCAN's energies, in the same gap, has (+4/+2) at 0.93 eV; (+2/+1) at 1.05 eV; (+1/0) at 1.72 eV; (0/−1) at 2.07 eV; (−1/−2) at 2.51 eV; (−2/−4) at 2.74 eV.", "At a charge of −4, it has 8 O at 2.25 to 2.70 Å, where W had 8 O at 1.79 to 2.89 Å. At a charge of −2, it has 6 O at 2.19 to 2.49 Å, where W had 4 O at 1.79 Å, and lies 0.3 Å off the site, and one O atom has moved 1.5 Å off its site. At a charge of −1, with one unpaired electron and 89% of the atoms' spin on two O, it has 6 O at 2.16 to 2.46 Å, where W had 4 O at 1.79 Å, and lies 0.5 Å off the site, and one O atom has moved 1.7 Å off its site. At a charge of 0, it has 6 O at 2.16 to 2.47 Å, where W had 4 O at 1.79 Å, and lies 0.5 Å off the site, and one O atom has moved 1.8 Å off its site. At a charge of +1, with one unpaired electron and 88% of the atoms' spin on two O, it has 7 O at 2.21 to 2.60 Å, where W had 4 O at 1.79 Å, and lies 0.5 Å off the site, and one O atom has moved 1.8 Å off its site.", "At a charge of +1, HSE06 leaves a force of 1.7 eV/Å, net of any in the perfect cell, on an atom, so that state might gain up to some tenths of an eV by relaxing.", "This Ca has no valence electron left to give once the defect's charge is −4, so at −2 and 0 the further holes are on the host's atoms, some of which may have formed a new bond. Only the nearest neighbours are listed, so longer bonds may be left out.", "The remaining notes are on the crystal's structure and ground state.", "An estimate puts this formula's other structure higher. It rests on a stored DFT result in our DFT code's r²SCAN+rVV10, shifted by a fit to the scale of our DFT code's r²SCAN. Only the shift depends on a structure that a learned potential relaxed."]}, "run_times": {"this_property": ["Our DFT code, r²SCAN single point (12 atoms, 75 k-points): 6 s on 4 vCPUs (AMD EPYC).", "Our DFT code, HSE06 single point with band energies (12 atoms, 32 k-points, bands at 1 k-point): 16 s on 16 vCPUs (AMD EPYC).", "Our DFT code, r²SCAN single point with band energies (12 atoms, 128 k-points, bands at 4 k-points): 9 s on 4 vCPUs (AMD EPYC).", "Our DFT code, r²SCAN DFPT Γ-point phonons, permittivity and Born charges with their ground state (12 atoms, 75 k-points, further k-points of its own for the field's response): 15 s on 16 vCPUs (AMD EPYC).", "pydefect, finite-size charge corrections, 42 runs: 2 to 3 s each on 4 vCPUs, summing to 90 s.", "Its runs, timed or not, include those on the perfect crystal, and the semilocal search for the defect's structures."]}}